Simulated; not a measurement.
{"formula": "BaReH9", "space_group": "Cmcm", "property": "relaxed structure and formation energy", "method": {"name": "r²SCAN", "program": "dft", "known_error": "On compounds other than oxides and halides in our tests, it missed measured formation enthalpies by 0.06 eV per atom and volumes by 1.6% on average. Its competing phases and elements may have used any of our builds. Put on one zero, their energies agreed within 0.13 meV per atom in nine of ten, but about one magnetic run in fifty ended in another state."}, "notes": ["The values with spin–orbit coupling rest on a further run, with no atom moved. All the others leave it out.", "The hull is built from a list of measured and predicted phases of these elements, in the same method. Most of those were relaxed by a learned potential and then loosely by DFT, which in a few left the potential's cell as it was.", "In our tests the cohesive energies of 22 transition metals missed by 0.4 eV per atom on average, and a compound carries its elements' errors in proportion.", "The formation energy leaves out zero-point energy, which matters with so much hydrogen.", "A label such as H1 counts that element's sites, in the structure's order.", "The formation energy is relative to bcc Ba, hcp Re and H₂ molecules.", "The relaxed crystal is itself among the listed phases, one from the Materials Project.", "The gap in r²SCAN is typically 20 to 30% too narrow, by our tests.", "With spin–orbit coupling a gap in r²SCAN is usually too narrow, so it needn't be nearer the real one than the gap without."], "values": {"formation_energy_eV_per_atom": -0.347, "energy_above_hull_meV_per_atom": 0, "cohesive_energy_eV_per_atom": 3.13, "band_gap_eV": 4.41, "gap_is_direct": true, "least_direct_gap_eV": 4.41, "density_g_per_cm3": 4.88, "volume_Å3_per_atom": 10.29, "magnetic_order": "none", "formation_energy_with_spin_orbit_eV_per_atom": -0.34, "band_gap_with_spin_orbit_eV": 4.18, "least_direct_gap_with_spin_orbit_eV": 4.18, "dimensions_of_bonding": 3, "is_polar": false, "nearest_neighbours_Å": {"Re–H": 1.65, "Ba–H": 2.73}, "neighbours": {"Ba": "18 H at 2.73 to 3.02 Å", "Re": "9 H at 1.65 to 1.70 Å [ReH₉ tricapped trigonal prism]", "H1": "1 Re at 1.65 Å and 2 Ba at 2.73 Å", "H2": "1 Re at 1.67 Å and 2 Ba at 2.87 Å", "H3": "1 Re at 1.69 Å and 2 Ba at 2.77 Å", "H4": "1 Re at 1.70 Å and 2 Ba at 2.90 and 3.02 Å"}, "shortest_distances_of_other_pairs_Å": {"Ba–Re": 3.84}, "lowest_mixture_of_other_formulas": [{"formula": "H2", "share_of_atoms": 0.5}, {"formula": "Ba2ReH7", "space_group": "Cm", "share_of_atoms": 0.455, "formation_energy_eV_per_atom": -0.506, "structure_is_by_analogy": true}, {"formula": "Re", "share_of_atoms": 0.045}], "energy_above_that_mixture_meV_per_atom": -117}, "measured": ["Measured on BaReH9 (P63/mmc): density 4.86 g/cm³."], "structure": {"cell": {"a": 5.287, "b": 9.145, "c": 9.363}, "sites": [["Ba", "4a", 0, 0, 0], ["Re", "4c", 0, 0.3334, 0.25], ["H", "4c", 0, 0.1527, 0.25], ["H", "8f", 0, 0.4234, 0.0946], ["H", "8g", 0.225, 0.4652, 0.25], ["H", "16h", 0.2281, 0.2656, 0.1411]], "relaxed_in": "r²SCAN", "before_relaxation": {"source": "a calculated one from the Open Quantum Materials Database", "space_group": "Cmcm", "cell": {"a": 5.073, "b": 9.018, "c": 9.21}, "sites": [["Ba", "4a", 0, 0, 0], ["Re", "4c", 0, 0.3233, 0.25], ["H", "4c", 0, 0.1374, 0.25], ["H", "8f", 0, 0.4049, 0.0844], ["H", "8g", 0.2257, 0.4645, 0.25], ["H", "16h", 0.2471, 0.2533, 0.1435]]}}, "notes_on_the_results": {"notes": ["DFT reaches this structure both by itself and after a learned potential has taken the relaxation's first steps. No distortion of lower symmetry was looked for, except any that an order of spins or orbitals brings, so the crystal may be unstable against one.", "Through its 18 H, Ba shares faces with 2 Ba and 6 Re, and edges with 6 Ba. Through its 9 H, Re shares faces with 6 Ba.", "Another structure of this formula, one from the Materials Project in space group P6_3/mmc, lies 1 meV per atom below the crystal, which counts as a tie, and has nearly the same volume.", "No moments survive from a start with parallel spins.", "The band gap is direct, at Γ."]}, "run_times": {"relaxation_and_ground_state": ["The learned potential PET-MAD, first guess at the structure, which DFT may not use (22 atoms): 16 s on 4 vCPUs (AMD EPYC).", "r²SCAN single point, 4 runs (22 atoms): from 6 s (32 k-points) to 15 s (180 k-points) on 4 vCPUs (AMD EPYC), summing to 48 s.", "r²SCAN relaxation (22 atoms, 48 k-points, 7 steps): 9 s on 16 vCPUs (AMD EPYC).", "r²SCAN relaxation (22 atoms, 32 k-points, 6 steps): 13 s on 4 vCPUs (AMD EPYC).", "r²SCAN single point with band energies (22 atoms, 48 k-points, bands at 55 k-points): 7 s on 16 vCPUs (AMD EPYC).", "r²SCAN single point with band energies (22 atoms, 48 k-points, bands at 4 k-points): 8 s on 4 vCPUs (AMD EPYC).", "r²SCAN+SOC single point with band energies, 2 runs (22 atoms, 32 k-points): 8 s (bands at 11 k-points) and 9 s (with a search for the band edges over many further k-points) on 16 vCPUs (AMD EPYC).", "Together these used 14 vCPU-minutes."]}}